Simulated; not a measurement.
{"formula": "NiTiTe2", "space_group": "Pmna", "property": "Bader charges", "method": {"name": "r²SCAN+rVV10, with Bader's analysis of the density", "program": "our DFT code", "known_error": "In our tests on over 100 crystals, our DFT code's and VASP's mean charges of an element differed by 0.01 e in the median, and by about 0.3 e at most, in perchlorates, where our DFT code's match a calculation with all the electrons."}, "notes": ["Sites are numbered by element in the order of the structure's list, and are given only where an element's atoms differ by 0.05 e or more.", "A Bader charge is not an oxidation state: in a salt it's usually smaller, and in an alloy it also counts how the atoms share the space.", "Our own script averages the atoms' charges, and gives any maximum of the density on a bond between two like atoms of a non-metal or metalloid to those atoms.", "Electrons between the atoms, as in an electride, count as an atom's unless the density has a maximum there.", "The values leave out spin–orbit coupling."], "values": {"mean_charges_e": {"Ni": -0.32, "Ti": 1.42, "Te": -0.55}, "charges_of_unlike_sites_e": {"Te1": -0.51, "Te2": -0.59}, "mean_basin_volumes_Å3": {"Ni": 13.1, "Ti": 10.7, "Te": 33.5}}, "structure": {"cell": {"a": 7.829, "b": 7.278, "c": 6.374}, "sites": [["Ni", "4h", 0, 0.119, 0.1386], ["Ti", "4e", 0.2849, 0, 0], ["Te", "4g", 0.25, 0.3134, 0.25], ["Te", "4h", 0, 0.2134, 0.7477]], "relaxed_in": "r²SCAN+rVV10", "starting_structure": "a calculated one from the Open Quantum Materials Database"}, "ground_state": {"method": "r²SCAN+rVV10", "program": "our DFT code", "energy_above_hull_meV_per_atom": 0, "magnetic_order": "none"}, "run_times": {"this_property": ["Our DFT code, r²SCAN+rVV10 single point with Bader charges (16 atoms, 240 k-points): 61 s on 16 vCPUs (Intel Xeon)."]}}